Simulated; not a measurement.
{"formula": "Y6AgZn5", "space_group": "Cmmm", "property": "electric field gradients and quadrupole couplings", "method": {"name": "r²SCAN", "program": "dft", "known_error": "In our tests on 74 crystals, 83 quadrupole couplings of various elements lay typically 10% from the measured ones, and within 25% four times in five, though small ones can be far off."}, "caution": "Some of these results are doubtful; see the notes after them.", "values": {"sites": null}, "structure": {"cell": {"a": 5.051, "b": 15.152, "c": 7.17}, "sites": [["Y", "4k", 0, 0, 0.2538], ["Y", "8n", 0, 0.332, 0.252], ["Ag", "2b", 0.5, 0, 0], ["Zn", "2c", 0.5, 0, 0.5], ["Zn", "4i", 0, 0.1681, 0], ["Zn", "4j", 0, 0.167, 0.5]], "relaxed_in": "r²SCAN", "starting_structure": "a calculated one from the Alexandria database"}, "ground_state": {"method": "r²SCAN", "program": "dft", "energy_above_hull_meV_per_atom": 2, "magnetic_order": "none"}, "notes_on_the_results": {"notes": ["The gradients are for atoms at rest. Vzz is the tensor's principal value of largest size, in 10²¹ V/m², and η its asymmetry. C_Q is the size of eQVzz/h, for ⁶⁷Zn, which has spin 5/2 and Q = +122 mb (Stone, IAEA, INDC(NDS)-0833, 2021). A site's number counts its element's sites in the structure's order. None is given as a value, since a gradient at Zn didn't settle.", "At Zn1, Vzz = +0.66 along c and η = 0.03, so ⁶⁷Zn has C_Q = 1.96 MHz and its highest NQR line at 0.588 MHz.", "At Zn2, Vzz = −0.42 along c and η = 0.63, so ⁶⁷Zn has C_Q = 1.23 MHz and its highest NQR line at 0.346 MHz.", "The gradient at Zn3 didn't settle, since its Vzz of about −0.04 changes by 0.07 on a coarser mesh of k-points.", "Vzz at other sites: Y1 +0.14, Y2 −0.15, Ag +0.48. Vzz at Y is unsure, since it changes much with the k-points.", "At another element's site that isn't called unsure, a coarser mesh of k-points may change the gradient by up to a quarter, or by 0.04 × 10²¹ V/m² where it is small."]}, "run_times": {"this_property": ["r²SCAN single point with electric field gradients, 2 runs (12 atoms): 11 s (320 k-points) and 17 s (648 k-points) on 16 vCPUs (AMD EPYC)."]}}